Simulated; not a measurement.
{"step": "cyclo[CH2CH2CH2CH2CH]* → cyclo[CH2CH2CH2CHCH]* + H*", "face": "CoSi₂(111)", "about": "Part of a network of reactions for the thermal atomic layer deposition of CoSi2 on itself. The slab was cut from the crystal at rev-vdW-DF2's lattice (a = 5.349 Å), and is 10.7 Å thick, with its lowest 50% of atoms held and Si outermost. In rev-vdW-DF2 it had the lowest surface energy of 18 endings of 9 low-index faces that aren't polar, each in its smallest cell, at chemical potentials midway between those of the film's equilibria with its two neighbouring solids. In rev-vdW-DF2's tests of this slab with Cl, CO and an adatom, a finer k-mesh than the energies' moved an energy of adsorption by up to 0.02 eV (1.6%), a wider cell (where the site was the same) by 0.01 eV (1.2%), and more held layers by 0.09 eV (7.5%), where the percentages are of those energies' mean size.", "method": "Plane-wave PAW DFT in our DFT code. rev-vdW-DF2 made the structures and vibrations, from starts that learned potentials proposed, and r²SCAN+rVV10, optB88-vdW and RPBE are single points on those structures. optB88-vdW is close kin to rev-vdW-DF2, so their agreement shows little, and RPBE has no dispersion, so it binds large fragments too weakly. A star marks what is adsorbed. Each fragment is alone in its cell on a clean face, where a film that grows is crowded and rough. Energies are electronic, with no zero-point energy unless they say so. The slab is Co36Si72, with its lowest 54 atoms held, in a cell of 1.12 nm² by 27.5 Å, with a dipole correction. Its k-mesh is 2×2 shifted for structures and 3×3 shifted for energies, which are extrapolated from a Gaussian smearing of 0.2 eV. Each energy had a search for lower electronic states. rev-vdW-DF2's also tested for a magnet, and the other methods have spin only where it found one. Wavenumbers are with the slab held still, so by the reduced mass the stretch of a bond to one of its atoms is too low, by up to about half where that atom is much the lighter. Reactants and products are each at their lowest found, and apart, from runs that aren't among those timed here. Atoms count as bonded within 1.22 times the sum of their covalent radii plus 0.1 Å, and hollows of different stacking aren't told apart.", "search": "The learned potential PET-MAD began 18 scans and 40 guesses with the bonds half made, and refined the lowest, which it also tried at 24 other places. Another learned potential climbed from 32 copies of the lowest tops. DFT tried 2 of the lowest paths, and a lower one may exist. Moves between sites and conformers are taken to be faster than the step. One calculator jumped between all these structures, which is the likely cause of any warning on its trajectory's energy.", "known_errors": ["Against 15 barriers of small molecules on Ru, Rh, Ir and NiAl, derived from measurements (three are those of functionals that match molecular beams, one of them RPBE), the mean absolute error was 0.41 eV (46% of the mean size) in rev-vdW-DF2, 0.50 (55%) in r²SCAN+rVV10, 0.35 (39%) in optB88-vdW and 0.16 (18%) in RPBE. On average rev-vdW-DF2 put the 7 from the gas 0.56 eV (77%) too low, the 5 splittings on the surface 0.29 eV (31%) too low and the 3 recombinations 0.28 eV (22%) too high. In rev-vdW-DF2, 29 differences between them of over 0.2 eV (0.87 on average) were 58% off, and 86% had the right sign. So rev-vdW-DF2 missed our pass mark (0.2 eV and 25%, with differences under 50% off and 85% right in sign). RPBE met it. Trends between faces are barely tested. No measured case had a halogen, a precursor or a large ligand, or was on Mo or a silicide.", "A random 162 steps were searched again on PET-MAD alone, about three times as hard and from another seed. In rev-vdW-DF2 its top was over 0.1 eV lower (about 14% of a typical barrier) in 24, and that much higher in 11. Only 10 of the lower ones were converged saddles that lead to the products, and those were at most 0.5 eV lower.", "As a test of the program alone, VASP made r²SCAN+rVV10 single points on the same structures for 1099 steps of smaller fragments without spin. Its barriers differed from our DFT code's by a mean 0.004 eV (0.6% of their mean size), and by at most 0.03."], "outcome": "The top is a saddle that was converged on DFT's forces, with a negative curvature along its mode. DFT relaxations from its two sides gave the structures before and after it. Those could stop at 0.05 eV/Å, so either may be a shelf and no true minimum.", "top_above_the_reactants_eV": {"rev-vdW-DF2": 1.07, "r²SCAN+rVV10": 1.08, "optB88-vdW": 1.15, "RPBE": 1.18, "range": "0.11 eV, 10% of their mean size (0.08 eV without RPBE)"}, "reaction_energy_eV": {"rev-vdW-DF2": 0.43, "r²SCAN+rVV10": 0.23, "optB88-vdW": 0.52, "RPBE": 0.59, "range": "0.36 eV, 81% of their mean size (0.29 eV without RPBE)", "signs": "agree"}, "rates": {"about": "By transition-state theory, at kT/h over the highest in free energy of the top and the two sides, with no tunnelling, diffusion or count of equivalent paths. Where two fragments meet, a constant is per site, and is to be multiplied by both coverages. The adsorbate's atoms vibrate harmonically on a rigid slab, with imaginary modes and those under 50 cm⁻¹ raised to that, which understates the entropy of what is loosely bound.", "°C": [200, 300, 400], "forward": {"rev-vdW-DF2_zero_point_change_to_the_top_eV": -0.2, "rev-vdW-DF2_prefactor_over_the_top_at_300_°C_per_s": "3.9e+12", "log10_rate_constant_per_s": {"rev-vdW-DF2": [3.2, 4.9, 6.2], "r²SCAN+rVV10": [3.2, 4.9, 6.1], "optB88-vdW": [2.3, 4.2, 5.5], "RPBE": [2.1, 4.0, 5.3], "range": [1.1, 0.9, 0.9], "range_without_RPBE": [0.9, 0.7, 0.7]}}, "backward": {"rev-vdW-DF2_zero_point_change_to_the_top_eV": -0.05, "rev-vdW-DF2_prefactor_over_the_top_at_300_°C_per_s": "2.1e+13", "log10_rate_constant_per_s": {"rev-vdW-DF2": [7.0, 8.1, 9.0], "r²SCAN+rVV10": [4.8, 6.4, 7.5], "optB88-vdW": [7.1, 8.3, 9.1], "RPBE": [7.6, 8.7, 9.4], "range": [2.8, 2.3, 1.9], "range_without_RPBE": [2.3, 1.9, 1.6]}}}, "in_rev-vdW-DF2": {"apart": {"cyclo[CH2CH2CH2CH2CH]*": "C to 1 Si", "cyclo[CH2CH2CH2CHCH]*": "C to 1 Si (×2)", "H*": "H to 1 Co and 1 Si"}, "along_the_path": {"before": {"eV_against_the_top_on_the_structures_mesh": -0.99, "parting_C12–H13_Å": 1.1, "bonded": "C to 1 Si"}, "top": {"eV_against_the_top_on_the_structures_mesh": 0.0, "parting_C12–H13_Å": 1.67, "bonded": "C to 1 Si; H to 1 Co"}, "after": {"eV_against_the_top_on_the_structures_mesh": -0.41, "parting_C12–H13_Å": 2.6, "bonded": "H to 1 Co and 1 Si"}}, "at_the_top": {"bonds_to_the_slab_Å": {"C1–Si(s)": [2.08], "H13–Co(s)": [1.59]}, "own_bonds_Å": {"C1–C3": 1.53, "C3–C6": 1.54, "C6–C9": 1.54, "C1–C12": 1.44, "C9–C12": 1.5}, "bader_charge_e": -0.36, "bader_charges_e": {"C1": -0.41, "C3": 0.04, "C6": 0.03, "C9": 0.04, "C12": -0.06}, "work_function_eV": {"clean": 5.15, "with_it": 4.24}, "d_band_centre_of_the_bonded_atoms_when_clean_eV": -1.26, "largest_move_of_a_slab_atom_Å": 0.15, "wavenumbers_cm-1": "420i 58 68 105 131 191 266 398 457 562 579 742 805 825 826 888 895 919 948 989 1009 1035 1093 1158 1193 1232 1251 1272 1306 1320 1394 1421 1431 1440 2881 2916 2932 2966 2986 3010 3034 3054", "structure_Å": "C1 0.00 0.00 2.18; H2 0.35 -1.04 2.25; C3 0.79 1.07 2.94; H4 1.71 1.38 2.43; H5 1.07 0.66 3.93; C6 -0.23 2.22 3.11; H7 -0.01 2.87 3.97; H8 -0.23 2.85 2.21; C9 -1.58 1.50 3.23; H10 -1.75 1.16 4.27; H11 -2.45 2.11 2.95; C12 -1.39 0.27 2.39; H13 -1.93 0.91 0.96; H14 -2.16 -0.52 2.31; Si(s) -0.12 0.20 0.12; Co(s) -2.09 1.30 -0.58"}}, "run_times": ["a search for a fragment's poses with the learned potential PET-MAD (122 atoms): 992 s on 16 vCPUs (AMD EPYC).", "a search for a step's saddles with the learned potential PET-MAD (122 atoms): 2,108 s on 16 vCPUs (Intel Xeon).", "rev-vdW-DF2 search for a saddle and its ends in our DFT code, with the learned potential PET-MAD choosing the steps (122 atoms): 1,025 s on 16 vCPUs (AMD EPYC).", "rev-vdW-DF2 relaxation of a slab in our DFT code (108 atoms): 32 s on 16 vCPUs (AMD EPYC).", "rev-vdW-DF2 single point on a slab in our DFT code, with a search for lower electronic states, 3 runs (108 to 122 atoms): 19 to 458 s each on 16 vCPUs (AMD EPYC).", "r²SCAN+rVV10 single point on a slab in our DFT code, with a search for lower electronic states, 2 runs (108 to 122 atoms): 115 to 224 s each on 16 vCPUs (AMD EPYC).", "optB88-vdW single point on a slab in our DFT code, with a search for lower electronic states, 2 runs (108 to 122 atoms): 45 to 81 s each on 16 vCPUs (AMD EPYC).", "RPBE single point on a slab in our DFT code, with a search for lower electronic states, 2 runs (108 to 122 atoms): 34 to 52 s each on 16 vCPUs (AMD EPYC).", "searches for saddles and their ends with a learned potential, and not DFT (122 atoms): 29 s on one shared H100.", "rev-vdW-DF2 force constants of an adsorbate by finite differences in our DFT code, 3 runs (122 atoms): 494 to 844 s each on 16 vCPUs (AMD EPYC, Intel Xeon)."]}